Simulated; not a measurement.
{"formula": "Sc3Ag2", "space_group": "P4/mmm", "property": "plasma frequency and Fermi velocity", "method": {"name": "r²SCAN", "program": "The DFT code and BoltzTraP2 26.3.1", "known_error": "In our tests on 28 metals, its plasma frequencies missed the measured ones by 13% in the median and were mostly too high, most of all in the magnets Fe and FeSn, at 1.7 and 2.6 times the measured."}, "notes": ["BoltzTraP2 interpolated the bands from 992 irreducible k-points. The sums over the Fermi surface are at 300 K, without spin–orbit coupling. The plasma frequency is Drude's, unscreened. All electrons are taken to have one mean free path λ, which isn't calculated. Correlations that make electrons heavier are left out.", "These are the figures of the magnetic order that is given, and can change much with that order.", "The remaining notes are on the crystal's structure and ground state.", "r²SCAN can give a metal moments that are too large, or that the real one lacks, and can choose the wrong order."], "values": {"plasma_frequency_eV": 3.36, "rms_fermi_velocity_1e5_m_per_s": 3.41, "resistivity_times_mean_free_path_1e-16_ohm_m2": 17.1, "lowest_plasma_frequency_eV": 1.47, "highest_plasma_frequency_eV": 3.99, "resistivity_times_mean_free_path_along_best_axis_1e-16_ohm_m2": 12.6, "resistivity_times_mean_free_path_along_worst_axis_1e-16_ohm_m2": 61.2}, "structure": {"cell": {"a": 3.379, "c": 18.432}, "sites": [["Sc", "1a", 0, 0, 0], ["Sc", "1d", 0.5, 0.5, 0.5], ["Sc", "2g", 0, 0, 0.1884], ["Sc", "2g", 0, 0, 0.3774], ["Ag", "2h", 0.5, 0.5, 0.0932], ["Ag", "2h", 0.5, 0.5, 0.2842]], "relaxed_in": "r²SCAN", "starting_structure": "a calculated one from the Alexandria database"}, "ground_state": {"method": "r²SCAN", "program": "dft", "energy_above_hull_meV_per_atom": 26, "magnetic_order": "antiferromagnetic"}, "notes_on_the_results": {"notes": ["The plasma frequency is 3.99 eV in the ab plane and 1.47 along c, with a root mean square of 3.36. On their own k-mesh, these sums have 0.79 states per eV and atom at the Fermi level.", "The resistivity times λ is 12.6 × 10⁻¹⁶ Ω m² in the ab plane and 61.2 along c, with a harmonic mean of 17.1."]}, "run_times": {"this_property": ["r²SCAN single point with band energies, 17 runs (20 atoms, 242 k-points, spin-polarised): from 53 s (bands at 36 k-points) to 2.3 min (bands at 248 k-points) on 16 vCPUs (AMD EPYC), summing to 27 min.", "BoltzTraP2, band interpolation and Boltzmann transport, 5 runs (20 atoms, 36 bands): from 7 s (78 irreducible k-points) to 22 s (992 irreducible k-points) on 4 vCPUs (AMD EPYC), summing to 57 s.", "Together these used 7.4 vCPU-hours."]}}